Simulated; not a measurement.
{"formula": "Sc2Al3Ge", "space_group": "R-3m", "property": "plasma frequency and Fermi velocity", "method": {"name": "r²SCAN", "program": "The DFT code and BoltzTraP2 26.3.1", "known_error": "In our tests on 28 metals, its plasma frequencies missed the measured ones by 13% in the median and were mostly too high, most of all in the magnets Fe and FeSn, at 1.7 and 2.6 times the measured."}, "notes": ["BoltzTraP2 interpolated the bands from 198 irreducible k-points. The sums over the Fermi surface are at 300 K, without spin–orbit coupling. The plasma frequency is Drude's, unscreened. All electrons are taken to have one mean free path λ, which isn't calculated. Correlations that make electrons heavier are left out."], "values": {"plasma_frequency_eV": 3.04, "rms_fermi_velocity_1e5_m_per_s": 4.55, "resistivity_times_mean_free_path_1e-16_ohm_m2": 24.9, "lowest_plasma_frequency_eV": 2.87, "highest_plasma_frequency_eV": 3.11, "resistivity_times_mean_free_path_along_best_axis_1e-16_ohm_m2": 23.6, "resistivity_times_mean_free_path_along_worst_axis_1e-16_ohm_m2": 28.3}, "structure": {"cell": {"a": 5.31, "c": 12.982}, "sites": [["Sc", "6c", 0, 0, 0.3775], ["Al", "9d", 0.5, 0, 0.5], ["Ge", "3a", 0, 0, 0]], "relaxed_in": "r²SCAN", "starting_structure": "a calculated one from the Alexandria database"}, "ground_state": {"method": "r²SCAN", "program": "dft", "energy_above_hull_meV_per_atom": 96, "magnetic_order": "none"}, "notes_on_the_results": {"notes": ["The plasma frequency is 3.11 eV in the ab plane and 2.87 along c, with a root mean square of 3.04. On their own k-mesh, these sums have 0.30 states per eV and atom at the Fermi level.", "The resistivity times λ is 23.6 × 10⁻¹⁶ Ω m² in the ab plane and 28.3 along c, with a harmonic mean of 24.9."]}, "run_times": {"this_property": ["r²SCAN single point with band energies, 3 runs (6 atoms, 432 k-points): from 6 s (bands at 85 k-points) to 11 s (bands at 320 k-points) on 4 vCPUs (AMD EPYC), summing to 26 s.", "BoltzTraP2, band interpolation and Boltzmann transport, 2 runs (6 atoms): 4 s (4 bands, 85 irreducible k-points) and 6 s (5 bands, 198 irreducible k-points) on 4 vCPUs (AMD EPYC).", "Together these used 2.4 vCPU-minutes."]}}